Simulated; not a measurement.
{"material": "Pnma TiB(101) on P-6m2 TaN(10-11)", "family": "joints between two conductors", "design": {"substrate": "TaN P-6m2", "film": "TiB", "fit": 1}, "method": "One abrupt interface between two stoichiometric slabs in vacuum, at 0 K, with the film strained to the substrate. Indices are on the axes of each space group's standard setting. Each crystal was relaxed beforehand in r²SCAN+rVV10 in VASP. The learned potential PET-MAD ranked its faces and endings, and with D3 chose the arrangement, and but for magnetic metals and some other magnets set the film's thinning and inner displacements and each slab's far face, which DFT holds as they are. r²SCAN+rVV10 in our DFT code (PAW, 480 eV, dipole correction) relaxed up to 6 Å on each side of the interface, and the same atoms of each slab alone, for up to three pairs of endings. The values are those of the pair with the highest work of separation less the cost of its two cuts, which is the potential's less what the bare slabs gain in DFT.", "check_against_measurements": {"summary": "The works were compared with published values for 30 pairs. The 6 pairs of solid elements, whose values rest on estimated surface energies, were 0.27 J/m² off (root mean square), but the 24 of a metal on a carbide, nitride or boride, mostly measured as liquid drops and then raised by 28% (the median by which the solid metals' calculated surface energies exceed their liquids' measured surface tensions), were 1.3 J/m² too high on average, and their differences hardly beat predicting none (1.15 against 1.26 J/m²). The work functions of 41 faces, nearly all of elements, were 0.31 eV off, and 0.11 eV too low on average. Works between other compounds, and the distance, are unchecked. About a fifth of the library was added after this comparison: most of its magnets, ordered alloys and semimetals, every crystal of over 24 atoms, and those with Pr, Nd or a noble gas.", "properties": {"work of separation": {"bar": "missed, with an error in a change of 1.18 J/m², against a bar of 0.45 and 1.44 for predicting no change", "least_change_taken_as_resolved": "1.45 J/m²"}, "contact potential": {"bar": "missed, with an error in a change of 0.41 eV, against a bar of 0.30 and 0.82 for predicting no change", "least_change_taken_as_resolved": "0.45 eV"}}}, "warnings": ["Nothing tests how far the two crystals would react in time, or whether this interface could be grown. Other faces, endings or oxygen contents can give very different values."], "substrate": {"formula": "TaN", "space_group": "P-6m2", "lattice_lengths_A": [2.931, 2.931, 2.881], "face": "(10-11)", "cells_in_the_ending": 1, "outer_planes_before_relaxing": "Ta, N at 0.3 Å, Ta at 1.9 Å, N at 2.2 Å", "on_the_relaxed_bare_face": "each element's outermost atom lies at a depth of 0.0 Å for Ta and 0.4 Å for N", "bare_work_function_eV": 4.31}, "film": {"formula": "TiB", "space_group": "Pnma", "lattice_lengths_A": [6.101, 3.047, 4.554], "face": "(101)", "cells_in_the_ending": 1, "outer_planes_before_relaxing": "TiB, B at 0.5 Å, B₂ at 1.1 Å, Ti at 1.5 Å", "on_the_relaxed_bare_face": "each element's outermost atom lies at a depth of 0.0 Å for Ti and 0.3 Å for B", "note": "The lattice lengths are the unstrained crystal's, and the bare levels the strained film's.", "bare_work_function_eV": 4.04}, "fit": "1 cell of TiB(101) on 2 of TaN(10-11), with [010] along [1-210], in 22.5 Å² and 60 atoms; the film is strained by +0.9% and −3.8% in the plane and +0.7% along its normal", "values": {"work_of_separation_J_per_m2": 6.23, "shortest_distance_across_A": 2.02, "contact_potential_eV": -0.26}, "standard_errors": {"work_of_separation_J_per_m2": 0.05, "contact_potential_eV": 0.35, "shortest_distance_across_A": 0.03}, "definitions": {"work_of_separation_J_per_m2": "The energy to part the interface into two relaxed slabs, with the film still strained.", "shortest_distance_across_A": "The shortest distance between an atom of the substrate and one of the film.", "contact_potential_eV": "The film's work function less the substrate's, on the bare faces that join.", "standard_errors": "Rough allowances for tied endings, a field in a slab, charge in r²SCAN's bands or a semimetal's gap on the k-mesh. They aren't statistical, and leave out the method's own error."}, "search": ["the learned potential PET-MAD, with D3's dispersion, relaxed 48 placings of 3 pairs of endings, and has a work of separation of 6.60 J/m² for this one", "TaN ends, before relaxing and in one cell of its face, in Ta, N at 0.3 Å, Ta at 1.9 Å, N at 2.2 Å", "TiB ends, before relaxing and in one cell of its face, in TiB, B at 0.5 Å, B₂ at 1.1 Å, Ti at 1.5 Å"], "other_endings": ["in the same DFT with TiB ending in Ti, TiB at 1.0 Å, B at 1.4 Å, B₂ at 2.0 Å, which ranks 0.24 J/m² behind: contact potential −0.96 eV and work of separation 6.13 J/m², with a bare work function of 3.35 eV for TiB and Ti–N nearest across (its joined cell's furthest atom, of Ta, moved 1.76 Å; less sure, for a rearranged joined cell)", "another pair of endings ties with the first, in this ranking or in the potential's alone, so its values could have come first"], "bonding": "shortest distance across 2.02 Å (Ti–N, the film's atom first); contacts within 1.17 times their covalent radii and 0.7 Å of both atoms' shortest: Ti–N 4.4 per nm² at 2.02 Å, B–Ta 26.7 per nm² at 2.35–2.61 Å", "structure": {"cell_A": [[2.93, 0.0, 0.0], [0.0, 7.678, 0.0], [0.0, 0.0, 40.32]], "symbols": "N Ta N Ta N Ta N Ta N Ta N Ta N Ta N Ta N Ta N Ta N Ta N Ta N Ta N Ta Ti Ti Ti B B B B Ti Ti Ti Ti B B B B Ti Ti Ti Ti B B B B Ti Ti Ti Ti B B B B Ti", "substrate_atoms": 28, "positions_from_the_learned_potential_A": [[2.93, 2.99, 6.77], [1.47, 1.49, 7.02], [0.0, 0.91, 8.59], [0.0, 3.11, 8.89], [1.47, 2.59, 10.51], [0.0, 0.96, 10.8], [1.47, 0.45, 12.38], [1.47, 2.65, 12.7], [2.93, 2.14, 14.28], [1.46, 0.51, 14.61], [1.46, 3.84, 16.17], [2.93, 2.2, 16.54], [1.46, 1.72, 18.05], [2.93, 7.63, 18.46], [1.46, 6.83, 6.77], [0.0, 5.33, 7.02], [1.47, 4.75, 8.59], [1.47, 6.95, 8.89], [0.0, 6.43, 10.51], [1.47, 4.8, 10.8], [2.93, 4.29, 12.38], [0.0, 6.48, 12.7], [1.46, 5.98, 14.27], [2.93, 4.34, 14.6], [2.93, 0.01, 16.16], [1.46, 6.03, 16.49], [2.93, 5.55, 17.95], [1.46, 3.98, 18.49], [1.46, 0.62, 33.55], [0.0, 2.98, 33.08], [0.0, 6.16, 32.28], [1.47, 4.37, 31.97], [2.93, 0.85, 31.79], [1.46, 7.68, 31.28], [0.0, 4.13, 31.04], [1.47, 2.35, 30.79], [1.47, 5.55, 29.93], [0.0, 0.27, 29.5], [0.0, 3.45, 28.61], [1.47, 1.66, 28.36], [0.0, 5.79, 28.14], [1.47, 4.96, 27.63], [0.0, 1.41, 27.41], [1.47, 7.31, 27.15], [1.47, 2.79, 26.26], [0.0, 5.22, 25.85], [0.0, 0.7, 24.95], [1.47, 6.58, 24.68], [2.93, 3.07, 24.51], [1.47, 2.23, 24.02], [0.0, 6.33, 23.74], [1.47, 4.57, 23.46], [1.47, 0.02, 22.6], [0.0, 2.46, 22.29], [2.93, 5.59, 21.09], [1.47, 3.84, 21.03], [2.93, 0.24, 20.84], [1.46, 7.19, 20.34], [0.0, 3.47, 20.24], [1.46, 1.75, 20.1]], "relaxed_positions_A": [[2.93, 2.99, 6.77], [1.47, 1.49, 7.02], [0.0, 0.91, 8.59], [0.0, 3.11, 8.89], [1.47, 2.59, 10.51], [0.0, 0.96, 10.8], [1.47, 0.45, 12.38], [1.47, 2.65, 12.7], [2.93, 2.13, 14.3], [1.47, 0.5, 14.61], [1.47, 3.81, 16.2], [2.93, 2.17, 16.55], [1.47, 1.68, 18.08], [2.93, 7.58, 18.47], [1.46, 6.83, 6.77], [0.0, 5.33, 7.02], [1.47, 4.75, 8.59], [1.47, 6.95, 8.89], [0.0, 6.43, 10.51], [1.47, 4.8, 10.8], [2.93, 4.29, 12.38], [0.0, 6.48, 12.7], [1.47, 5.97, 14.28], [2.93, 4.32, 14.6], [2.93, -0.01, 16.19], [1.47, 6.01, 16.48], [2.93, 5.52, 17.95], [1.47, 3.98, 18.47], [1.46, 0.63, 33.61], [0.0, 2.98, 33.14], [-0.0, 6.16, 32.33], [1.47, 4.38, 32.03], [2.93, 0.86, 31.85], [1.46, 7.68, 31.34], [0.0, 4.14, 31.1], [1.47, 2.36, 30.85], [1.47, 5.55, 29.99], [0.0, 0.28, 29.56], [0.0, 3.45, 28.67], [1.47, 1.67, 28.41], [0.0, 5.8, 28.2], [1.47, 4.96, 27.69], [0.0, 1.42, 27.47], [1.47, 7.31, 27.21], [1.46, 2.79, 26.31], [0.0, 5.22, 25.91], [-0.0, 0.7, 25.01], [1.47, 6.59, 24.74], [2.93, 3.07, 24.56], [1.46, 2.23, 24.06], [0.0, 6.35, 23.79], [1.47, 4.58, 23.51], [1.47, 0.02, 22.64], [-0.0, 2.48, 22.32], [2.93, 5.63, 21.21], [1.47, 3.86, 21.08], [2.93, 0.28, 20.86], [1.47, 7.2, 20.36], [-0.0, 3.52, 20.26], [1.47, 1.78, 20.1]], "largest_force_eV_per_A": 0.018}, "run_times": ["structure search with the learned potential PET-MAD and D3 (60 atoms): 178 s on 16 vCPUs (AMD EPYC).", "r²SCAN+rVV10 relaxation of a slab in our DFT code, 5 runs (28 to 60 atoms): 60 to 325 s each on 16 vCPUs (Intel Xeon).", "r²SCAN+rVV10 single point of a slab in our DFT code, 5 runs (28 to 60 atoms): 45 to 212 s each on 16 vCPUs (Intel Xeon)."]}